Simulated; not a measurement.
{"series": "Hyperfine couplings: oxygen vacancies in amorphous In–Ga–Zn oxide (In:Ga:Zn = 2:1:2)", "what_changes": "the site", "about": "These values are gathered from the members' own records, and the series may have further members that aren't given here. A pair of members is compared in the methods that have both. The methods disagree on it if two put it in opposite orders, each by more than any stated margin, and it's otherwise too close to tell if one is within that margin. Signs are counted likewise. A percentage is null where the mean size is within the margin. Agreement between methods doesn't show that they're right.", "quantities": [{"quantity": "the standard deviation of the whole ESR pattern at charge +1, in mT", "methods_and_checks": ["Plane-wave PAW DFT in VASP 6.6.1, with the potentials In_d, Ga_d_GW, Zn, O and H, at 450 eV, in a periodic amorphous cell of about 72 metal atoms, made self-consistent at the one k-point (¼, ¼, ¼). Each run begins with a rough one in PBEsol, which in a charged cell gives a BRMIX warning, as it starts from neutral atoms. Every run is a single point at a structure that r²SCAN relaxed in our DFT code, in a cell that a learned potential had quenched. A defect's structure is a minimum from a search about one site. It needn't be the lowest there, nor its charge the stable one. The cell has one defect for about 100 O, and a uniform background cancels any charge. Its O are matched to the perfect film's by the least movement, which also names any vacant site, and a distance from the defect is from the nearest of that site and its H. r²SCAN and LAK are meta-GGAs, and HSE06 is a screened hybrid. A hyperfine coupling, as ESR or ENDOR sees it, is between the cell's one unpaired electron and a nucleus, with the atoms at rest, scalar relativity and no spin–orbit coupling. It has an isotropic (Fermi contact) part and a dipolar one, and its principal values include both. The core's polarisation is included for O, and left out for the metals. The nuclear g-factors are 5.586 for ¹H, −0.758 for ¹⁷O, 1.231 for ¹¹⁵In, 1.344 for ⁶⁹Ga and 0.350 for ⁶⁷Zn, from PySCF's table. An atom's spin is that within its own sphere, so the atoms' spins add up to less than one, and H's small sphere holds only about 37% of a neutral H atom's. The spread is the share of the atoms over which the spin lies, by the participation ratio of their spins' sizes. The pattern's standard deviation is that in field of all the ESR lines together, resolved splittings included, from the couplings of all the cell's In, Ga and H, taken as those isotopes, over all directions, at a g of 2 and in a much greater field. It isn't one line's width, and where one nucleus gives most of it, ESR may see separate lines. In, Ga and Zn count as bonded to O within 2.65, 2.35 and 2.5 Å, and to H within 2.45, 2.2 and 2.25, and H to O within 1.3. Such a form is almost never the stable one, and many sites have none. Of about 2,100, 99% lay over the mean of the two neighbouring charges in HSE06, and a neutral H atom by 1.7 to 3.2 eV. In eight small radicals in r²SCAN, each element's largest principal values were on average within 3% of those of PySCF with all electrons. In another, whose spin lies in a p orbital of O, r²SCAN's isotropic part there was 50% too large, and HSE06's 4%. At a Zn with spin in its d shell, the core's term that is left out can exceed the isotropic coupling. In six defects' cells in r²SCAN, four k-points moved the largest isotropic coupling by at most 3%, though in three the gap closed, so a larger cell, which wasn't tried, might not hold the electron so. LAK's and HSE06's values are at r²SCAN's structure, and would differ at their own. No second code has repeated a film. Against the largest principal values at ten nuclei, of interstitial Zn in ZnSe, H in CaF₂, muonium in MgO and the radicals ZnH, GaO and InO, HSE06's median miss was 5%, with eight within 30%, which passes our bars of 15% and three quarters. r²SCAN's was 5%, and LAK's 6%. But the only Ga and In among them, in GaO and InO, were 46 and 68% too small in HSE06, 30 and 44% in r²SCAN, and 10 and 12% in LAK. We found no measured coupling of a vacancy, or in a film."], "members": [{"member": "cell 1, site 73", "r²SCAN": 95.0, "LAK": 89.3, "HSE06": 103.1}, {"member": "cell 1, site 77", "r²SCAN": 314.0, "LAK": 320.2, "HSE06": 339.0}, {"member": "cell 2, site 106", "note": "Its form lies over another that a wider search found at its site.", "r²SCAN": 41.4, "LAK": 41.2, "HSE06": 41.6}, {"member": "cell 2, site 106, from a later search", "note": "Its form is shallow in r²SCAN, and may ionise in a larger cell.", "r²SCAN": 88.0, "LAK": 92.3, "HSE06": 92.2}, {"member": "cell 2, site 93", "note": "Its form is shallow in r²SCAN, and may ionise in a larger cell.", "r²SCAN": 70.5, "LAK": 56.3, "HSE06": 76.6}, {"member": "cell 3, site 116", "r²SCAN": 93.0, "LAK": 97.7, "HSE06": 95.3}, {"member": "cell 3, site 140", "note": "Its form is shallow in r²SCAN, and may ionise in a larger cell.", "r²SCAN": 31.0, "LAK": 21.6, "HSE06": 32.0}, {"member": "cell 3, site 75", "r²SCAN": 55.6, "LAK": 55.7, "HSE06": 56.9}, {"member": "cell 4, site 117", "note": "Its form is shallow in r²SCAN, and may ionise in a larger cell.", "r²SCAN": 379.6, "LAK": 409.9, "HSE06": 444.7}, {"member": "cell 4, site 146", "note": "Its form lies over another that a wider search found at its site.", "r²SCAN": 30.0, "LAK": 29.3, "HSE06": 31.2}, {"member": "cell 4, site 146, from a later search", "note": "Its form is shallow in r²SCAN, and may ionise in a larger cell.", "r²SCAN": 299.4, "LAK": 302.6, "HSE06": 330.1}, {"member": "cell 4, site 157", "note": "Its form is shallow in r²SCAN, and may ionise in a larger cell. Its form relaxes to another structure in HSE06.", "r²SCAN": 109.2, "LAK": 116.7, "HSE06": 112.5}, {"member": "cell 4, site 93", "note": "Its form lies over another that a wider search found at its site.", "r²SCAN": 25.3, "LAK": 17.5, "HSE06": 24.5}, {"member": "cell 4, site 93, from a later search", "note": "Its form is shallow in r²SCAN, and may ionise in a larger cell.", "r²SCAN": 40.4, "LAK": 30.4, "HSE06": 41.6}, {"member": "cell 5, site 114", "r²SCAN": 93.0, "LAK": 98.2, "HSE06": 95.9}, {"member": "cell 5, site 157", "note": "Its form lies over another that a wider search found at its site. Its form relaxes to another structure in HSE06.", "r²SCAN": 48.9, "LAK": 48.9, "HSE06": 51.7}, {"member": "cell 5, site 157, from a later search", "r²SCAN": 60.7, "LAK": 55.8, "HSE06": 67.3}, {"member": "cell 6, site 117", "note": "Its form is shallow in r²SCAN, and may ionise in a larger cell.", "r²SCAN": 198.8, "LAK": 192.1, "HSE06": 219.0}, {"member": "cell 6, site 78", "note": "Its form is shallow in r²SCAN, and may ionise in a larger cell.", "r²SCAN": 482.0, "LAK": 492.8, "HSE06": 529.7}, {"member": "cell 6, site 87", "r²SCAN": 361.9, "LAK": 368.2, "HSE06": 385.8}, {"member": "cell 7, site 113", "r²SCAN": 64.6, "LAK": 66.6, "HSE06": 67.7}, {"member": "cell 7, site 159", "note": "Its form lies over another that a wider search found at its site.", "r²SCAN": 38.8, "LAK": 37.6, "HSE06": 39.7}, {"member": "cell 7, site 159, from a later search", "r²SCAN": 38.9, "LAK": 37.8, "HSE06": 39.8}, {"member": "cell 7, site 71", "note": "Its form is shallow in r²SCAN, and may ionise in a larger cell.", "r²SCAN": 269.0, "LAK": 267.2, "HSE06": 287.6}], "agreement": {"margin": 1.0, "all methods": {"on_each_member's_sign": {"agree": 24, "disagree": 0}, "on_each_pair's_order": {"agree": 262, "disagree": 6, "too_close_to_tell": 8}}, "LAK against r²SCAN": {"on_each_member's_sign": {"agree": 24, "disagree": 0}, "on_each_pair's_order": {"agree": 263, "disagree": 6, "too_close_to_tell": 7}, "mean_difference": 0.704, "mean_absolute_difference_as_percent_of_the_mean_size": 4.3, "mean_absolute_difference_in_changes_between_members_as_percent_of_their_mean_size": 6.7}, "HSE06 against r²SCAN": {"on_each_member's_sign": {"agree": 24, "disagree": 0}, "on_each_pair's_order": {"agree": 271, "disagree": 0, "too_close_to_tell": 5}, "mean_difference": 11.5, "mean_absolute_difference_as_percent_of_the_mean_size": 8.4, "mean_absolute_difference_in_changes_between_members_as_percent_of_their_mean_size": 11.4}}}, {"quantity": "⁶⁷Zn's isotropic coupling at the metal with the most spin at charge +1, in MHz", "methods_and_checks": ["Plane-wave PAW DFT in VASP 6.6.1, with the potentials In_d, Ga_d_GW, Zn, O and H, at 450 eV, in a periodic amorphous cell of about 72 metal atoms, made self-consistent at the one k-point (¼, ¼, ¼). Each run begins with a rough one in PBEsol, which in a charged cell gives a BRMIX warning, as it starts from neutral atoms. Every run is a single point at a structure that r²SCAN relaxed in our DFT code, in a cell that a learned potential had quenched. A defect's structure is a minimum from a search about one site. It needn't be the lowest there, nor its charge the stable one. The cell has one defect for about 100 O, and a uniform background cancels any charge. Its O are matched to the perfect film's by the least movement, which also names any vacant site, and a distance from the defect is from the nearest of that site and its H. r²SCAN and LAK are meta-GGAs, and HSE06 is a screened hybrid. A hyperfine coupling, as ESR or ENDOR sees it, is between the cell's one unpaired electron and a nucleus, with the atoms at rest, scalar relativity and no spin–orbit coupling. It has an isotropic (Fermi contact) part and a dipolar one, and its principal values include both. The core's polarisation is included for O, and left out for the metals. The nuclear g-factors are 5.586 for ¹H, −0.758 for ¹⁷O, 1.231 for ¹¹⁵In, 1.344 for ⁶⁹Ga and 0.350 for ⁶⁷Zn, from PySCF's table. An atom's spin is that within its own sphere, so the atoms' spins add up to less than one, and H's small sphere holds only about 37% of a neutral H atom's. The spread is the share of the atoms over which the spin lies, by the participation ratio of their spins' sizes. The pattern's standard deviation is that in field of all the ESR lines together, resolved splittings included, from the couplings of all the cell's In, Ga and H, taken as those isotopes, over all directions, at a g of 2 and in a much greater field. It isn't one line's width, and where one nucleus gives most of it, ESR may see separate lines. In, Ga and Zn count as bonded to O within 2.65, 2.35 and 2.5 Å, and to H within 2.45, 2.2 and 2.25, and H to O within 1.3. Such a form is almost never the stable one, and many sites have none. Of about 2,100, 99% lay over the mean of the two neighbouring charges in HSE06, and a neutral H atom by 1.7 to 3.2 eV. In eight small radicals in r²SCAN, each element's largest principal values were on average within 3% of those of PySCF with all electrons. In another, whose spin lies in a p orbital of O, r²SCAN's isotropic part there was 50% too large, and HSE06's 4%. At a Zn with spin in its d shell, the core's term that is left out can exceed the isotropic coupling. In six defects' cells in r²SCAN, four k-points moved the largest isotropic coupling by at most 3%, though in three the gap closed, so a larger cell, which wasn't tried, might not hold the electron so. LAK's and HSE06's values are at r²SCAN's structure, and would differ at their own. No second code has repeated a film. Against the largest principal values at ten nuclei, of interstitial Zn in ZnSe, H in CaF₂, muonium in MgO and the radicals ZnH, GaO and InO, HSE06's median miss was 5%, with eight within 30%, which passes our bars of 15% and three quarters. r²SCAN's was 5%, and LAK's 6%. But the only Ga and In among them, in GaO and InO, were 46 and 68% too small in HSE06, 30 and 44% in r²SCAN, and 10 and 12% in LAK. We found no measured coupling of a vacancy, or in a film."], "members": [{"member": "cell 1, site 73, Zn 63 (3 O)", "r²SCAN": 280.0, "LAK": 284.0, "HSE06": 277.0}, {"member": "cell 2, site 93, Zn 44 (3 O)", "note": "Its form is shallow in r²SCAN, and may ionise in a larger cell.", "r²SCAN": 408.0, "LAK": 434.0, "HSE06": 408.0}, {"member": "cell 3, site 140, Zn 47 (3 O)", "note": "Its form is shallow in r²SCAN, and may ionise in a larger cell.", "r²SCAN": 226.0, "LAK": 223.0, "HSE06": 235.0}, {"member": "cell 4, site 93, Zn 43 (3 O)", "note": "Its form lies over another that a wider search found at its site.", "r²SCAN": 313.0, "LAK": 321.0, "HSE06": 327.0}, {"member": "cell 4, site 93, from a later search, Zn 43 (3 O)", "note": "Its form is shallow in r²SCAN, and may ionise in a larger cell.", "r²SCAN": 383.0, "LAK": 396.0, "HSE06": 397.0}], "agreement": {"margin": 10.0, "all methods": {"on_each_member's_sign": {"agree": 5, "disagree": 0}, "on_each_pair's_order": {"agree": 10, "disagree": 0}}, "LAK against r²SCAN": {"on_each_member's_sign": {"agree": 5, "disagree": 0}, "on_each_pair's_order": {"agree": 10, "disagree": 0}, "mean_difference": 9.6, "mean_absolute_difference_as_percent_of_the_mean_size": 3.4, "mean_absolute_difference_in_changes_between_members_as_percent_of_their_mean_size": 14.3}, "HSE06 against r²SCAN": {"on_each_member's_sign": {"agree": 5, "disagree": 0}, "on_each_pair's_order": {"agree": 10, "disagree": 0}, "mean_difference": 6.8, "mean_absolute_difference_as_percent_of_the_mean_size": 2.5, "mean_absolute_difference_in_changes_between_members_as_percent_of_their_mean_size": 10.3}}}, {"quantity": "¹¹⁵In's isotropic coupling at the metal with the most spin at charge +1, in MHz", "methods_and_checks": ["Plane-wave PAW DFT in VASP 6.6.1, with the potentials In_d, Ga_d_GW, Zn, O and H, at 450 eV, in a periodic amorphous cell of about 72 metal atoms, made self-consistent at the one k-point (¼, ¼, ¼). Each run begins with a rough one in PBEsol, which in a charged cell gives a BRMIX warning, as it starts from neutral atoms. Every run is a single point at a structure that r²SCAN relaxed in our DFT code, in a cell that a learned potential had quenched. A defect's structure is a minimum from a search about one site. It needn't be the lowest there, nor its charge the stable one. The cell has one defect for about 100 O, and a uniform background cancels any charge. Its O are matched to the perfect film's by the least movement, which also names any vacant site, and a distance from the defect is from the nearest of that site and its H. r²SCAN and LAK are meta-GGAs, and HSE06 is a screened hybrid. A hyperfine coupling, as ESR or ENDOR sees it, is between the cell's one unpaired electron and a nucleus, with the atoms at rest, scalar relativity and no spin–orbit coupling. It has an isotropic (Fermi contact) part and a dipolar one, and its principal values include both. The core's polarisation is included for O, and left out for the metals. The nuclear g-factors are 5.586 for ¹H, −0.758 for ¹⁷O, 1.231 for ¹¹⁵In, 1.344 for ⁶⁹Ga and 0.350 for ⁶⁷Zn, from PySCF's table. An atom's spin is that within its own sphere, so the atoms' spins add up to less than one, and H's small sphere holds only about 37% of a neutral H atom's. The spread is the share of the atoms over which the spin lies, by the participation ratio of their spins' sizes. The pattern's standard deviation is that in field of all the ESR lines together, resolved splittings included, from the couplings of all the cell's In, Ga and H, taken as those isotopes, over all directions, at a g of 2 and in a much greater field. It isn't one line's width, and where one nucleus gives most of it, ESR may see separate lines. In, Ga and Zn count as bonded to O within 2.65, 2.35 and 2.5 Å, and to H within 2.45, 2.2 and 2.25, and H to O within 1.3. Such a form is almost never the stable one, and many sites have none. Of about 2,100, 99% lay over the mean of the two neighbouring charges in HSE06, and a neutral H atom by 1.7 to 3.2 eV. In eight small radicals in r²SCAN, each element's largest principal values were on average within 3% of those of PySCF with all electrons. In another, whose spin lies in a p orbital of O, r²SCAN's isotropic part there was 50% too large, and HSE06's 4%. At a Zn with spin in its d shell, the core's term that is left out can exceed the isotropic coupling. In six defects' cells in r²SCAN, four k-points moved the largest isotropic coupling by at most 3%, though in three the gap closed, so a larger cell, which wasn't tried, might not hold the electron so. LAK's and HSE06's values are at r²SCAN's structure, and would differ at their own. No second code has repeated a film. Against the largest principal values at ten nuclei, of interstitial Zn in ZnSe, H in CaF₂, muonium in MgO and the radicals ZnH, GaO and InO, HSE06's median miss was 5%, with eight within 30%, which passes our bars of 15% and three quarters. r²SCAN's was 5%, and LAK's 6%. But the only Ga and In among them, in GaO and InO, were 46 and 68% too small in HSE06, 30 and 44% in r²SCAN, and 10 and 12% in LAK. We found no measured coupling of a vacancy, or in a film."], "members": [{"member": "cell 1, site 77, In 7 (4 O)", "r²SCAN": 3024.0, "LAK": 3097.0, "HSE06": 3271.0}, {"member": "cell 4, site 117, In 18 (4 O)", "note": "Its form is shallow in r²SCAN, and may ionise in a larger cell.", "r²SCAN": 3658.0, "LAK": 3970.0, "HSE06": 4301.0}, {"member": "cell 4, site 146, from a later search, In 2 (4 O)", "note": "Its form is shallow in r²SCAN, and may ionise in a larger cell.", "r²SCAN": 2908.0, "LAK": 2941.0, "HSE06": 3209.0}, {"member": "cell 6, site 117, In 7 (5 O)", "note": "Its form is shallow in r²SCAN, and may ionise in a larger cell.", "r²SCAN": 1791.0, "LAK": 1748.0, "HSE06": 1999.0}, {"member": "cell 6, site 78, In 5 (4 O)", "note": "Its form is shallow in r²SCAN, and may ionise in a larger cell.", "r²SCAN": 4689.0, "LAK": 4797.0, "HSE06": 5157.0}, {"member": "cell 6, site 87, In 0 (4 O)", "r²SCAN": 3523.0, "LAK": 3584.0, "HSE06": 3755.0}, {"member": "cell 7, site 71, In 26 (4 O)", "note": "Its form is shallow in r²SCAN, and may ionise in a larger cell.", "r²SCAN": 2494.0, "LAK": 2489.0, "HSE06": 2674.0}], "agreement": {"margin": 10.0, "all methods": {"on_each_member's_sign": {"agree": 7, "disagree": 0}, "on_each_pair's_order": {"agree": 21, "disagree": 0}}, "LAK against r²SCAN": {"on_each_member's_sign": {"agree": 7, "disagree": 0}, "on_each_pair's_order": {"agree": 21, "disagree": 0}, "mean_difference": 77.0, "mean_absolute_difference_as_percent_of_the_mean_size": 2.9, "mean_absolute_difference_in_changes_between_members_as_percent_of_their_mean_size": 11.4}, "HSE06 against r²SCAN": {"on_each_member's_sign": {"agree": 7, "disagree": 0}, "on_each_pair's_order": {"agree": 21, "disagree": 0}, "mean_difference": 326.0, "mean_absolute_difference_as_percent_of_the_mean_size": 10.3, "mean_absolute_difference_in_changes_between_members_as_percent_of_their_mean_size": 17.0}}}, {"quantity": "⁶⁹Ga's isotropic coupling at the metal with the most spin at charge +1, in MHz", "methods_and_checks": ["Plane-wave PAW DFT in VASP 6.6.1, with the potentials In_d, Ga_d_GW, Zn, O and H, at 450 eV, in a periodic amorphous cell of about 72 metal atoms, made self-consistent at the one k-point (¼, ¼, ¼). Each run begins with a rough one in PBEsol, which in a charged cell gives a BRMIX warning, as it starts from neutral atoms. Every run is a single point at a structure that r²SCAN relaxed in our DFT code, in a cell that a learned potential had quenched. A defect's structure is a minimum from a search about one site. It needn't be the lowest there, nor its charge the stable one. The cell has one defect for about 100 O, and a uniform background cancels any charge. Its O are matched to the perfect film's by the least movement, which also names any vacant site, and a distance from the defect is from the nearest of that site and its H. r²SCAN and LAK are meta-GGAs, and HSE06 is a screened hybrid. A hyperfine coupling, as ESR or ENDOR sees it, is between the cell's one unpaired electron and a nucleus, with the atoms at rest, scalar relativity and no spin–orbit coupling. It has an isotropic (Fermi contact) part and a dipolar one, and its principal values include both. The core's polarisation is included for O, and left out for the metals. The nuclear g-factors are 5.586 for ¹H, −0.758 for ¹⁷O, 1.231 for ¹¹⁵In, 1.344 for ⁶⁹Ga and 0.350 for ⁶⁷Zn, from PySCF's table. An atom's spin is that within its own sphere, so the atoms' spins add up to less than one, and H's small sphere holds only about 37% of a neutral H atom's. The spread is the share of the atoms over which the spin lies, by the participation ratio of their spins' sizes. The pattern's standard deviation is that in field of all the ESR lines together, resolved splittings included, from the couplings of all the cell's In, Ga and H, taken as those isotopes, over all directions, at a g of 2 and in a much greater field. It isn't one line's width, and where one nucleus gives most of it, ESR may see separate lines. In, Ga and Zn count as bonded to O within 2.65, 2.35 and 2.5 Å, and to H within 2.45, 2.2 and 2.25, and H to O within 1.3. Such a form is almost never the stable one, and many sites have none. Of about 2,100, 99% lay over the mean of the two neighbouring charges in HSE06, and a neutral H atom by 1.7 to 3.2 eV. In eight small radicals in r²SCAN, each element's largest principal values were on average within 3% of those of PySCF with all electrons. In another, whose spin lies in a p orbital of O, r²SCAN's isotropic part there was 50% too large, and HSE06's 4%. At a Zn with spin in its d shell, the core's term that is left out can exceed the isotropic coupling. In six defects' cells in r²SCAN, four k-points moved the largest isotropic coupling by at most 3%, though in three the gap closed, so a larger cell, which wasn't tried, might not hold the electron so. LAK's and HSE06's values are at r²SCAN's structure, and would differ at their own. No second code has repeated a film. Against the largest principal values at ten nuclei, of interstitial Zn in ZnSe, H in CaF₂, muonium in MgO and the radicals ZnH, GaO and InO, HSE06's median miss was 5%, with eight within 30%, which passes our bars of 15% and three quarters. r²SCAN's was 5%, and LAK's 6%. But the only Ga and In among them, in GaO and InO, were 46 and 68% too small in HSE06, 30 and 44% in r²SCAN, and 10 and 12% in LAK. We found no measured coupling of a vacancy, or in a film."], "members": [{"member": "cell 2, site 106, Ga 30 (3 O)", "note": "Its form lies over another that a wider search found at its site.", "r²SCAN": 960.0, "LAK": 970.0, "HSE06": 974.0}, {"member": "cell 2, site 106, from a later search, Ga 30 (3 O)", "note": "Its form is shallow in r²SCAN, and may ionise in a larger cell.", "r²SCAN": 2049.0, "LAK": 2219.0, "HSE06": 2198.0}, {"member": "cell 3, site 116, Ga 41 (3 O)", "r²SCAN": 2283.0, "LAK": 2422.0, "HSE06": 2340.0}, {"member": "cell 3, site 75, Ga 34 (3 O)", "r²SCAN": 1094.0, "LAK": 1105.0, "HSE06": 1122.0}, {"member": "cell 4, site 146, Ga 40 (3 O)", "note": "Its form lies over another that a wider search found at its site.", "r²SCAN": 721.0, "LAK": 710.0, "HSE06": 758.0}, {"member": "cell 4, site 157, Ga 29 (3 O)", "note": "Its form is shallow in r²SCAN, and may ionise in a larger cell. Its form relaxes to another structure in HSE06.", "r²SCAN": 2706.0, "LAK": 2907.0, "HSE06": 2798.0}, {"member": "cell 5, site 114, Ga 33 (3 O)", "r²SCAN": 2319.0, "LAK": 2453.0, "HSE06": 2395.0}, {"member": "cell 5, site 157, Ga 32 (3 O)", "note": "Its form lies over another that a wider search found at its site. Its form relaxes to another structure in HSE06.", "r²SCAN": 1129.0, "LAK": 1168.0, "HSE06": 1156.0}, {"member": "cell 5, site 157, from a later search, Ga 32 (4 O)", "r²SCAN": 610.0, "LAK": 611.0, "HSE06": 618.0}, {"member": "cell 7, site 113, Ga 41 (3 O)", "r²SCAN": 1576.0, "LAK": 1631.0, "HSE06": 1661.0}, {"member": "cell 7, site 159, Ga 34 (3 O)", "note": "Its form lies over another that a wider search found at its site.", "r²SCAN": 921.0, "LAK": 907.0, "HSE06": 953.0}, {"member": "cell 7, site 159, from a later search, Ga 34 (3 O)", "r²SCAN": 932.0, "LAK": 920.0, "HSE06": 964.0}], "agreement": {"margin": 10.0, "all methods": {"on_each_member's_sign": {"agree": 12, "disagree": 0}, "on_each_pair's_order": {"agree": 65, "disagree": 0, "too_close_to_tell": 1}}, "LAK against r²SCAN": {"on_each_member's_sign": {"agree": 12, "disagree": 0}, "on_each_pair's_order": {"agree": 66, "disagree": 0}, "mean_difference": 60.2, "mean_absolute_difference_as_percent_of_the_mean_size": 4.6, "mean_absolute_difference_in_changes_between_members_as_percent_of_their_mean_size": 10.8}, "HSE06 against r²SCAN": {"on_each_member's_sign": {"agree": 12, "disagree": 0}, "on_each_pair's_order": {"agree": 65, "disagree": 0, "too_close_to_tell": 1}, "mean_difference": 53.1, "mean_absolute_difference_as_percent_of_the_mean_size": 3.7, "mean_absolute_difference_in_changes_between_members_as_percent_of_their_mean_size": 5.5}}}]}